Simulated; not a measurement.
{"material": "P4/nmm LaOF(001) on Pnma SrRuO₃(010)", "what": "A dielectric film's permittivity, and the inverse capacitance of its ideal interface, calculated in r²SCAN+rVV10", "check_against_measurements": "The interface capacitance from this method failed its check against measurements, so it is only an ideal, abrupt interface's and shouldn't be taken for a real device's. On six measured capacitors it did worse than guessing, being about 60 m²/F too low for two of amorphous Al₂O₃, for which sapphire stood in, and from 7 too low to 9 too high for the others. The permittivities were far better than guessing, but also missed the bars that were set beforehand: the static one through a few crystals with soft modes, and the electronic one narrowly.", "cell": {"method": "Both lattices are from r²SCAN+rVV10 in VASP, and the electrode is strained to fit the film. This is the pair's smallest fit, whose faces needn't be those that would grow. The learned potential PET-MAD, with D3's dispersion, relaxed 32 placings and chose the endings and how the two lie. The potential has no spin, so it held the electrode rigid, with stand-ins for any Fe or Co. r²SCAN+rVV10 in our DFT code then relaxed the stack to 0.01 eV/Å, within any symmetry that it nearly had, and with the electrode's last 3 Å held where that potential left it. In DFT the electrode started as a ferromagnet. It wasn't searched for unstable modes, and nothing tests whether the two would react.", "film": {"bulk_lattice_lengths_A": [4.059, 4.059, 5.797], "atoms": 48, "thickness_between_outer_atoms_A": 21.9, "plane_at_the_interface_before_relaxing": "2 F"}, "electrode": {"bulk_lattice_lengths_A": [5.531, 7.848, 5.568], "atoms": 30, "thickness_between_outer_atoms_A": 9.9, "plane_at_the_interface_before_relaxing": "4 O and 2 Ru", "strain_in_the_plane": "+3.8% and +3.1%"}, "shortest_distance_across": "1.97 Å, from the electrode's Ru to the film's F"}, "definitions": "The permittivity is along the film's normal. For a film of thickness t, 1/C per area is t/(ε ε₀) plus this one interface's inverse capacitance, and a capacitor's other interface adds its own. t counts from where the film would begin if all its atoms had the density of its middle, and each Å by which that plane is moved into the film adds 11.29/ε m²/F. A negative value only means that the film acts thinner than t. The added oxide thickness is the same quantity in Å of SiO₂. The electrode's imperfect screening is included. A small part of that, the Fermi level's rise within its bands, was worked out from its levels outside the program. Here t counts from 0.60 Å above the electrode's highest atom. Our DFT code's own output counts t from the input's dielectric_boundary, midway between the two sides, and lacks that small part, so it prints another value.", "with_relaxed_ions": {"method": "r²SCAN+rVV10, on 5×5 k-points with 0.15 eV of Gaussian smearing. A charged sheet over the film draws in 3×10¹² electrons per cm², and the values come from a straight line through the potential's change in the film. The ions relax in its field, at 0 K, with the film free along its normal and in shear but clamped in its plane. Constant forces cancel those that the first relaxation left.", "program": "Our DFT code (PAW, 500 eV)", "known_error": "The permittivity was a median of 4% from measurements at room temperature, on 39 crystals, but four of the five measured above 30 came out 18 to 110% too high. The inverse capacitance failed its check, and in trials on about 40 stacks a thicker film, a tighter relaxation or an electrode's finer k-mesh moved it by up to 0.8 m²/F, but for one that then fell into another structure.", "warnings": ["Some of these results are doubtful; see the notes after them."], "moment_of_the_cell_bohr_magnetons": 12.0, "errors_from_the_lines_bend_and_any_leak_alone": {"permittivity": 0.5, "inverse_capacitance_m2_per_F": 0.6}, "static_permittivity": 10.7, "inverse_interface_capacitance_m2_per_F": -0.3, "added_oxide_thickness_A": -0.1, "notes_on_the_results": {"warnings": ["The gate stack's results may be inaccurate because the permittivity varies by 4.5% near the middle of the film. Use a thicker film of one material."]}}, "with_frozen_ions": {"method": "r²SCAN+rVV10, on 5×5 k-points with 0.15 eV of Gaussian smearing. A charged sheet over the film draws in 3×10¹² electrons per cm², and the values come from a straight line through the potential's change in the film. The ions are frozen.", "program": "Our DFT code (PAW, 500 eV)", "known_error": "The permittivity was 5% too high on average, against 36 measured crystals. This inverse capacitance wasn't compared with measurements. A k-mesh twice as fine moved it by up to 0.3 m²/F on ten electrodes. VASP repeated it within 0.5 on five of the six stacks that had a value in both codes.", "warnings": ["Some of these results are doubtful; see the notes after them."], "moment_of_the_cell_bohr_magnetons": 12.0, "errors_from_the_lines_bend_and_any_leak_alone": {"permittivity": 0.05, "inverse_capacitance_m2_per_F": 0.7}, "electronic_permittivity": 3.15, "inverse_interface_capacitance_m2_per_F": 0.2, "added_oxide_thickness_A": 0.1, "notes_on_the_results": {"warnings": ["The gate stack's results may be inaccurate because the permittivity varies by 1.7% near the middle of the film. Use a thicker film of one material."]}}, "bulk_crystal": {"method": "The dielectric response of the film's bulk crystal in r²SCAN+rVV10, along the film's normal, at 0 K and in a fixed cell", "program": "our DFT code", "known_error": "Against measurements, the electronic value was 5% too high on average (41 crystals). The static one was a median of 5% off (43), but up to 60% too high where a mode is soft, and over three times too high in rutile.", "pressure_at_this_lattice_GPa": 0.3, "static_permittivity": 10.7, "electronic_permittivity": 3.15}, "structure": {"about": "As relaxed above. The first 48 atoms are the film's.", "cell_in_the_plane_A": [[4.059, 4.059], [-4.059, 4.059]], "symbols": "F La O O La F F La O O La F F La O O La F F La O O La F F La O O La F F La O O La F F La O O La F F La O O La F Sr Sr O O O O Ru Ru O O Sr Sr O O O O Ru Ru O O Sr Sr O O O O Ru Ru O O", "positions_A": "-4.03 4.05 39.38; 0.03 2.02 38.04; 0.04 -0.01 36.63; -1.99 6.08 36.91; -1.99 4.05 35.50; 0.03 -0.01 33.80; 2.06 2.02 33.91; 0.03 2.02 32.21; 0.03 -0.01 30.93; 2.06 2.02 30.97; -2.00 4.05 29.69; 0.03 -0.01 28.04; 2.06 2.02 28.05; 0.03 2.02 26.40; 0.03 -0.01 25.15; 2.06 2.02 25.15; -2.00 4.05 23.89; 0.02 -0.01 22.25; 2.05 2.02 22.23; 0.02 2.02 20.60; -4.02 4.05 19.40; 2.05 2.03 19.30; -2.01 4.05 18.10; 0.20 6.28 17.46; 0.03 4.05 39.38; 0.03 6.08 38.04; 0.04 4.05 36.63; 2.06 6.08 36.91; 2.06 4.05 35.50; 0.03 4.05 33.80; -2.00 2.02 33.91; 0.03 6.08 32.21; 0.03 4.05 30.93; -2.00 2.02 30.97; 2.06 4.05 29.69; 0.03 4.05 28.04; -2.00 2.02 28.06; 0.03 6.08 26.40; 0.03 4.05 25.14; -2.00 2.02 25.15; 2.06 4.05 23.89; 0.03 4.05 22.23; -2.01 2.02 22.26; 0.03 6.08 20.60; 0.01 4.05 19.30; 2.05 6.06 19.40; 2.05 4.05 18.10; -0.18 1.84 17.47; -2.10 4.12 6.00; 1.98 4.14 6.00; 0.27 2.22 6.00; -0.18 5.83 6.00; 3.85 4.04 7.67; -2.00 2.25 7.67; 0.03 6.07 7.89; 0.03 2.01 7.89; 0.27 4.04 8.10; -2.00 5.83 8.10; -1.88 3.96 9.84; 2.14 3.92 9.84; -0.25 1.78 9.82; 0.26 6.35 9.82; -1.99 5.91 11.47; 0.19 4.03 11.47; 0.04 2.00 11.73; 0.04 6.06 11.73; -1.99 2.15 12.01; 3.94 4.03 12.01; -2.11 4.09 13.71; 2.01 4.15 13.71; 0.36 2.25 13.64; -0.21 5.74 13.64; 3.94 4.03 15.34; -1.98 2.16 15.34; 0.01 6.05 15.52; 0.05 2.03 15.52; 0.25 4.03 15.86; -1.99 5.85 15.86"}, "run_times": ["structure search with the learned potential PET-MAD and D3 (78 atoms): 179 s on 16 vCPUs (AMD EPYC).", "r²SCAN+rVV10 relaxation of the stack in our DFT code (78 atoms): 971 s on 16 vCPUs (AMD EPYC).", "r²SCAN+rVV10 gating of the stack with frozen ions in our DFT code (78 atoms): 1,239 s on 16 vCPUs (AMD EPYC).", "r²SCAN+rVV10 gating of the stack with relaxed ions in our DFT code (78 atoms): 1,943 s on 32 vCPUs (AMD EPYC).", "r²SCAN+rVV10 dielectric response of the bulk crystal in our DFT code (6 atoms): 29 s on 16 vCPUs (AMD EPYC)."]}